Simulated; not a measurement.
{"property": "how strain changes a hop's barrier", "host": "zinc-blende CdTe", "formula": "CdTe", "defect": "an interstitial Ti", "symbol": "Ti_i", "method": "Plane-wave PAW DFT, in a supercell of 256 sites with one k-point away from Γ, Gaussian smearing of 0.01 eV and no symmetry, at 0 K and without vibrations, dispersion or spin–orbit coupling. The starts are the lowest form and the highest saddle of the lowest path for long-range travel that a search with elastic bands had found in r²SCAN, without strain and with an older build. r²SCAN relaxed the atoms to 0.005 eV/Å without strain, and to 0.01 at each strain of the series. The saddle, to twice those forces, came from a minimum-mode search that tested its curvature and order once but not its ends, and was mostly followed by relaxations across that mode and our own Newton steps along it. HSE06 and PBEsol each moved the atoms again, without strain. Each method has its own lattice and elastic constants, and its cutoff's middle is 450 eV in r²SCAN, 390 eV in HSE06 and 390 eV in PBEsol. Each relaxed cell was searched for lower electronic states, with an open shell's net spin held. A strained one starts from the unstrained structure and magnetic order, so another form may come lower under strain. Dipoles come from the stress less the perfect supercell's, averaged over the defect's own symmetry. Charged formation energies have Kumagai and Oba's correction, with r²SCAN's static permittivity and its slope in the strain. Their dipoles take the band edge's own slope, in place of the program's estimated offset. A barrier is a plain difference of energies.", "known_error": "This kind missed its check against measurements. The main methods missed five measured migration volumes, all small, by 93% of their mean size on average. Only one was in a host with a gap, germanium, where r²SCAN has the right sign but over twice the size. No saddle's anisotropy was checked. A migration volume can depend on the supercell's size, mostly in oxides and Ge. In r²SCAN a larger supercell changed 13 of 77 migration volumes by over 10% and 0.5 Å³, with a median of 19% among those. Ten of them were among the 32 in oxides, and two among the five in Ge.", "definitions": "Strain and stress are positive in tension. The conventional cell's a lies along x and its b in the plane of x and y, and tensors are listed as xx, yy, zz, yz, xz and xy. The elastic dipole is minus the formation energy's slope in the strain, with the atoms' chemical potentials fixed. The relaxation volume is that energy's slope in the pressure, where 1 Å³ is 6.24 meV/GPa. It's the crystal's change of volume at a fixed number of sites. An atom's listed neighbours are only its nearest, and may leave out bonds that are over about a tenth longer. A charged defect's values depend on where its electrons go, and have the Fermi level tied to the valence band's top unless they name the conduction band. Where a strain splits either edge, dipoles and slopes take its mean. The barrier is the saddle's energy over the lowest form's, which needn't lie beside it, and leaves out the defect's formation. The migration dipole is the saddle's less the mean over the lowest form's orientations, and a positive migration volume means that pressure raises the barrier. Under biaxial strain the crystal is a film on the named plane with a free face, and under uniaxial stress a bar along the named direction with free sides, both by linear elasticity. Slopes are for the printed orientation under each equivalent plane or direction. The series takes at each sign the one that lowers the energy most, as if the defect could turn, and does so for the form and the saddle separately, so it gives the easiest copy of this hop, which needn't be enough for long-range travel. The barrier's slopes hold only while a strain splits the lowest form's orientations by less than kT.", "notes": ["Another form lay within 0.15 eV of the lowest, and could fall below it under strain.", "This charge needn't be the stable one at a given Fermi level."], "host_crystal": {"space_group": "F-43m", "a_b_c_Å": {"r²SCAN": [6.557, 6.557, 6.557], "HSE06": [6.564, 6.564, 6.564], "PBEsol": [6.489, 6.489, 6.489]}, "volume_per_atom_Å3": {"r²SCAN": 35.25, "HSE06": 35.35, "PBEsol": 34.16}, "bulk_modulus_GPa": {"r²SCAN": 40, "HSE06": 40, "PBEsol": 41}, "elastic_constants_in_r²SCAN_GPa": {"C11": 52, "C12": 35, "C44": 20}, "band_gap_eV": {"r²SCAN": 1.17, "HSE06": 1.5, "PBEsol": 0.65}, "gap_under_pressure_meV_per_GPa": {"r²SCAN": 79.7, "HSE06": 86.0, "PBEsol": 70.5}}, "lowest_form": {"charge": 2, "net_spin_μB": 2, "structure_in_r²SCAN": {"point_group_within_0.04_Å": "-43m", "in_words": "One Ti lies between the sites, with 4 Te at 2.83 Å. The largest moments, in μB, are 1.70 on Ti.", "nearest_atoms_Å": ["Ti 0.00 0.00 0.00", "Te 1.64 1.64 1.64", "Te -1.64 1.64 -1.64", "Te -1.64 -1.64 1.64", "Te 1.64 -1.64 -1.64"]}, "Bader_charges_and_volumes_in_r²SCAN": "Ti +1.19 e and 15.3 Å³; the perfect host's Cd +0.62 e and 24.9 Å³; the perfect host's Te -0.62 e and 45.6 Å³", "elastic_dipole_eV": {"r²SCAN": [7.9, 7.9, 7.9, 0.0, 0.0, 0.0], "HSE06": [8.2, 8.2, 8.2, 0.0, 0.0, 0.0], "PBEsol": [7.2, 7.2, 7.2, 0.0, 0.0, 0.0]}, "relaxation_volume_Å3": {"r²SCAN": 31.2, "HSE06": 33.4, "PBEsol": 27.7}, "relaxation_volume_with_the_Fermi_level_at_the_conduction_band_Å3": {"r²SCAN": 56.7, "HSE06": 60.9, "PBEsol": 50.3}}, "saddle": {"charge": 2, "net_spin_μB": 2, "structure_in_r²SCAN": {"point_group_within_0.04_Å": "3m", "in_words": "One Ti lies between the sites, with 3 Te at 2.74 Å and 3 Cd at 3.07 Å. The host's other largest moves are Cd by 0.36 Å, Cd by 0.36 Å and Cd by 0.36 Å. The largest moments, in μB, are 1.78 on Ti.", "nearest_atoms_Å": ["Ti 0.00 0.00 0.00", "Te -0.78 -0.78 2.51", "Te 2.51 -0.78 -0.78", "Te -0.78 2.51 -0.78", "Cd 0.96 0.95 -2.75", "Cd 0.96 -2.75 0.95", "Cd -2.75 0.96 0.96"]}, "Bader_charges_and_volumes_in_r²SCAN": "Ti +1.19 e and 16.9 Å³", "elastic_dipole_eV": {"r²SCAN": [8.5, 8.5, 8.5, -0.1, -0.1, -0.1], "HSE06": [8.6, 8.6, 8.6, -0.3, -0.3, -0.3], "PBEsol": [8.0, 8.0, 8.0, 0.2, 0.2, 0.2]}, "relaxation_volume_Å3": {"r²SCAN": 33.7, "HSE06": 35.0, "PBEsol": 31.1}, "relaxation_volume_with_the_Fermi_level_at_the_conduction_band_Å3": {"r²SCAN": 59.2, "HSE06": 62.6, "PBEsol": 53.7}}, "hop": {"largest_moves_between_its_ends": "Ti by (-1.6, -1.6, -1.7) Å", "barrier_eV": {"r²SCAN": 0.71, "HSE06": 0.72, "PBEsol": 0.59}, "migration_dipole_eV": {"r²SCAN": [0.6, 0.6, 0.6, -0.1, -0.1, -0.1], "HSE06": [0.4, 0.4, 0.4, -0.3, -0.3, -0.3], "PBEsol": [0.9, 0.9, 0.9, 0.2, 0.2, 0.2]}, "migration_volume_Å3": {"r²SCAN": 2.4, "HSE06": 1.7, "PBEsol": 3.4}, "slopes_of_the_barrier": {"meV_per_%_of_biaxial_strain": {"(0 0 1), (0 1 0), (1 0 0)": {"r²SCAN": -4, "HSE06": -3, "PBEsol": -6}}, "meV_per_%_of_strain_under_uniaxial_stress": {"[1 1 0], [0 1 1], [1 0 1]": {"r²SCAN": -1, "HSE06": 2, "PBEsol": -5}, "[1 -1 0], [1 0 -1], [0 1 -1]": {"r²SCAN": -3, "HSE06": -5, "PBEsol": -1}}}, "classical_rates_with_an_assumed_prefactor_of_1e13_per_s": {"at_400_°C": {"log10_of_hops_per_s": {"r²SCAN": 7.7, "HSE06": 7.6, "PBEsol": 8.6}, "factor_at_1_GPa_of_pressure": {"r²SCAN": 0.77, "HSE06": 0.84, "PBEsol": 0.7}, "range_of_the_methods_in_decades": 0.9}}}, "agreement_of_the_methods": "Each of the defect's volumes and slopes has 3 methods. Of the 5 that aren't close to zero, they agree on every sign, and their range is a median 17% of the largest size.", "series_in_r²SCAN": {"hydrostatic_pressure": {"volume_change_%": [-1.5, 0.0, 1.5], "pressure_GPa": [0.63, 0.0, -0.58], "lowest_form": {"mean_distance_from_Ti_to_its_4_nearest_Te_Å": [2.827, 2.834, 2.84]}, "saddle": {"mean_distance_from_Ti_to_its_3_nearest_Te_Å": [2.735, 2.743, 2.75]}, "barrier_eV": [0.72, 0.71, 0.702]}, "biaxial_strain_on_(0 0 1)_unless_another_is_named": {"strain_%": [-2.0, -1.0, 0.0, 1.0, 2.0], "stress_GPa": [-0.84, -0.41, 0.0, 0.38, 0.74], "volume_change_per_unit_strain": 0.65, "lowest_form": {"mean_distance_from_Ti_to_its_4_nearest_Te_Å": [2.829, 2.831, 2.834, 2.837, 2.84]}, "saddle": {"mean_distance_from_Ti_to_its_3_nearest_Te_Å": [2.735, 2.739, 2.743, 2.745, 2.748]}, "barrier_eV": [0.718, 0.714, 0.71, 0.706, 0.698]}, "uniaxial_stress_along_[1 1 0]_unless_another_is_named": {"strain_%": [-1.0, 0.0, 1.0], "stress_GPa": [-0.4, 0.0, 0.39], "volume_change_per_unit_strain": 0.33, "lowest_form": {"mean_distance_from_Ti_to_its_4_nearest_Te_Å": [2.833, 2.834, 2.836]}, "saddle": {"direction": ["[1 1 0]", null, "[1 -1 0]"], "mean_distance_from_Ti_to_its_3_nearest_Te_Å": [2.743, 2.743, 2.746]}, "barrier_eV": [0.711, 0.71, 0.708]}}, "run_times": ["r²SCAN relaxation and search for lower states of the perfect supercell, in the DFT code (256 atoms): 874 s on 32 vCPUs (Intel Xeon).", "r²SCAN relaxation and search for lower states, in the DFT code (257 atoms): 2,417 s on 32 vCPUs (AMD EPYC 9755).", "r²SCAN relaxations and searches for lower states under strain of the perfect supercell, in the DFT code, 4 runs (256 atoms): 649 to 2,309 s each on 32 vCPUs (AMD EPYC, AMD EPYC 9755).", "r²SCAN relaxations and searches for lower states under strain, in the DFT code (257 atoms): 11,990 s on 32 vCPUs (Intel Xeon 6975P-C).", "r²SCAN saddle search and search for lower states, in the DFT code (257 atoms): 8,549 s on 32 vCPUs (AMD EPYC).", "r²SCAN saddle searches and searches for lower states under strain, in the DFT code, in which at least one calculation stopped for want of memory (257 atoms): 6,813 s on 32 vCPUs (AMD EPYC 9755).", "r²SCAN saddle searches and searches for lower states under strain, in the DFT code (257 atoms): 11,702 s on 32 vCPUs (AMD EPYC).", "HSE06 relaxation and search for lower states of the perfect supercell, in the DFT code (256 atoms): 171 s on one H100.", "HSE06 relaxation and search for lower states, in the DFT code (257 atoms): 237 s on one H100.", "HSE06 saddle search and search for lower states, in the DFT code (257 atoms): 566 s on one H100.", "PBEsol relaxation and search for lower states of the perfect supercell, in the DFT code (256 atoms): 576 s on 32 vCPUs (AMD EPYC 9755).", "PBEsol relaxation and search for lower states, in the DFT code (257 atoms): 1,251 s on 32 vCPUs (AMD EPYC 9755).", "PBEsol saddle search and search for lower states, in the DFT code (257 atoms): 8,433 s on 32 vCPUs (AMD EPYC 9755)."]}